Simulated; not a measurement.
{"formula": "LaGaZrO5", "space_group": "C2/c", "property": "refractive index and optical absorption", "method": {"name": "r²SCAN by independent particles, moved to HSE06's gap, without excitons, local fields, phonons or spin–orbit coupling", "program": "dft", "known_error": "In our tests on 54 crystals with direct gaps over 1.2 eV, it missed the refractive index measured below the gap by 3% on average, while Abbe numbers were about a quarter too high, and absorption near the edge was often only half the measured."}, "notes": ["r²SCAN misplaces the f levels of La, so the transitions from or to them are unreliable.", "The remaining notes are on the crystal's structure and ground state.", "The gap in r²SCAN is typically 20 to 30% too narrow, by our tests."], "structure": {"cell": {"a": 6.886, "b": 9.394, "c": 7.479, "beta": 112.22}, "sites": [["La", "4e", 0, 0.3339, 0.25], ["Ga", "4e", 0, 0.6803, 0.25], ["Zr", "4a", 0, 0, 0], ["O", "4e", 0, 0.0851, 0.25], ["O", "8f", 0.111, 0.2068, 0.6109], ["O", "8f", 0.1817, 0.4455, 0.9234]], "relaxed_in": "r²SCAN", "starting_structure": "a calculated one from the Alexandria database"}, "values": {"refractive_index_at_long_wavelengths": 1.94, "electronic_permittivity": 3.77, "refractive_index_at_589_nm": 1.97, "refractive_index_at_589_nm_by_polarisation": {"at 27° from c": 1.94, "at 50° from a": 1.98, "along b": 2.0}, "birefringence_at_long_wavelengths": 0.061, "birefringence_at_589_nm": 0.062, "abbe_number": 41, "onset_of_direct_absorption_at_1_per_μm_eV": 6.01, "onset_above_band_gap_eV": 0.15, "onset_of_direct_absorption_at_10_per_μm_eV": 6.42, "direct_absorption_at_589_nm_per_μm": 0, "efficiency_of_an_ideal_solar_cell_0.5_μm_thick_by_direct_absorption_percent": 0.0}, "ground_state": {"method": "r²SCAN", "program": "dft", "energy_above_hull_meV_per_atom": 33, "magnetic_order": "none"}, "notes_on_the_results": {"notes": ["Every transition is moved up by 1.08 eV, which makes the least direct gap 5.93 eV, as in HSE06. The band gap in HSE06 is 5.87 eV, and without phonons nothing is absorbed between the two.", "The transition across r²SCAN's least direct gap, at Γ, is weak: its Kane energy 2|p|²/m is 0.96 eV, as a mean over polarisations. The first transition at that point whose mean Kane energy is 1 eV or more lies 0.10 eV higher.", "The polarisations' onsets lie close together: their spread, from where one reaches 1 per μm to where all do, is 0.06 eV.", "Up to 13 eV, the mean ε₂, smoothed, has peaks of 5.7 at 7.4 eV and 4.4 at 11.1 eV.", "The onsets share the error of HSE06's gap. In our tests on crystals other than halides to which it gave 4 to 6 eV, HSE06 missed 14 measured band gaps by 0.4 eV on average, nearly always too narrow, and 28 edges of absorption by as much, either way."]}, "run_times": {"this_property": ["HSE06 single point with band energies (16 atoms, 24 k-points, bands at 3 k-points): 20 s on 16 vCPUs (AMD EPYC).", "r²SCAN single point with independent-particle optics, 2 runs (16 atoms, 84 k-points): 28 s (1 k-point for the optics, 65 empty bands) and 8.9 min (83 empty bands) on 4 vCPUs (AMD EPYC).", "Together these used 43 vCPU-minutes."]}}